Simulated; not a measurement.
{"formula": "SrYCuTeS2", "space_group": "Cmcm", "property": "Seebeck coefficient against doping and temperature", "of": {"carriers": "electrons"}, "method": {"name": "Boltzmann equation at a constant relaxation time, on HSE06's bands with spin–orbit coupling, as our own script fitted them to its levels and r²SCAN's", "program": "The DFT code and BoltzTraP2 26.3.1", "known_error": "In our tests on 16 doped crystals with gaps under 1 eV in r²SCAN, it missed 66 measured coefficients by 20 μV/K in the median, and nine in ten by under 70. Our checks add no k-points between the lines that a note describes, so a value can occasionally be off by several times what they show, above all where many bands cross near an edge, as in a supercell."}, "notes": ["Each mass is that of one parabolic band with as many electrons and the same conductivity or Seebeck coefficient.", "The values without an axis are for grains of all orientations side by side.", "While one sign of carrier conducts, the coefficient depends on how the relaxation time changes with energy, and not on its length. The second set of values has scattering in proportion to the density of states, which in doped crystals missed measurements by more, nearly always falling short, and sometimes had the wrong sign.", "The highest power factor is sought among the dopings of 10¹⁷ to 10²¹ per cm³ that give the coefficient the carriers' own sign, and leave the Fermi level within 0.5 eV of the gap.", "Doping only moves the Fermi level in the static crystal's bands, which is crude at 10²¹ per cm³. Phonon drag and polarons are left out, and whether the crystal can be so doped or so heated isn't calculated.", "The remaining notes are on the crystal's structure and ground state.", "r²SCAN+rVV10 puts Cu's and Ag's filled d levels too high, so such a compound's gap is typically 0.6 to 1.1 eV too narrow, and can close."], "structure": {"cell": {"a": 4.014, "b": 13.889, "c": 10.936}, "sites": [["Sr", "4c", 0, 0.2136, 0.25], ["Y", "4a", 0, 0, 0], ["Cu", "4c", 0, 0.5209, 0.25], ["Te", "4c", 0, 0.9007, 0.25], ["S", "8f", 0, 0.3796, 0.5799]], "relaxed_in": "r²SCAN+rVV10", "starting_structure": "a calculated one from the Open Quantum Materials Database"}, "values": {"net_doping_per_cm3": [1e+18, 1e+19, 1e+20, 1e+21], "seebeck_coefficient_microvolt_per_K": {"300 K": [-465, -270, -101, -25], "600 K": [-553, -356, -170, -48], "900 K": [-605, -408, -217, -71]}, "seebeck_coefficient_with_scattering_by_density_of_states_microvolt_per_K": {"300 K": [-425, -232, -72, -17], "600 K": [-508, -311, -128, -29], "900 K": [-556, -358, -169, -40]}, "seebeck_coefficient_by_axis_microvolt_per_K": {"a": {"300 K": [-463, -268, -101, -27], "600 K": [-553, -356, -172, -53], "900 K": [-609, -412, -222, -77]}, "b": {"300 K": [-476, -280, -105, -5], "600 K": [-554, -356, -165, -15], "900 K": [-593, -395, -199, -31]}, "c": {"300 K": [-463, -268, -99, -23], "600 K": [-550, -353, -167, -46], "900 K": [-601, -404, -213, -67]}}, "conductivity_over_relaxation_time_1e18_per_ohm_m_s": {"300 K": [0.044, 0.44, 4.3, 35], "600 K": [0.043, 0.42, 4.2, 35], "900 K": [0.041, 0.41, 4.0, 34]}, "conductivity_over_relaxation_time_by_axis_1e18_per_ohm_m_s": {"a": {"300 K": [0.085, 0.85, 8.2, 74], "600 K": [0.082, 0.82, 8.0, 73], "900 K": [0.08, 0.8, 7.9, 72]}, "b": {"300 K": [0.017, 0.17, 1.8, 9.2], "600 K": [0.017, 0.17, 1.7, 9.0], "900 K": [0.016, 0.16, 1.6, 8.6]}, "c": {"300 K": [0.03, 0.3, 2.9, 22], "600 K": [0.029, 0.29, 2.8, 22], "900 K": [0.027, 0.27, 2.6, 21]}}, "undoped_seebeck_coefficient_microvolt_per_K": {"900 K": 111}, "undoped_seebeck_coefficient_with_scattering_by_density_of_states_microvolt_per_K": {"900 K": -55}, "undoped_seebeck_coefficient_by_axis_microvolt_per_K": {"a": {"900 K": 215}, "b": {"900 K": -952}, "c": {"900 K": 42}}, "undoped_conductivity_over_relaxation_time_1e18_per_ohm_m_s": {"900 K": 0.0013}, "undoped_conductivity_over_relaxation_time_by_axis_1e18_per_ohm_m_s": {"a": {"900 K": 0.0028}, "b": {"900 K": 0.00023}, "c": {"900 K": 0.00079}}, "undoped_carriers_of_each_sign_per_cm3": {"900 K": 1.4e+16}, "fermi_level_above_the_conduction_band_bottom_eV": {"300 K": [-0.07, -0.01, 0.09, 0.41], "600 K": [-0.2, -0.08, 0.07, 0.41], "900 K": [-0.36, -0.17, 0.03, 0.4]}, "conductivity_mass_in_electron_masses": {"300 K": [0.64, 0.64, 0.66, 0.8], "600 K": [0.66, 0.66, 0.68, 0.81], "900 K": [0.69, 0.69, 0.7, 0.83]}, "seebeck_mass_in_electron_masses": {"300 K": [0.8, 0.8, 0.78, 0.82], "600 K": [0.79, 0.79, 0.79, 0.81], "900 K": [0.8, 0.8, 0.8, 0.81]}, "highest_power_factor_over_relaxation_time_1e10_W_per_m_K2_s": {"300 K": 4.6, "600 K": 12, "900 K": 22}, "doping_at_that_power_factor_per_cm3": {"300 K": 6e+19, "600 K": 2e+20, "900 K": 3e+20}, "seebeck_coefficient_at_that_power_factor_microvolt_per_K": {"300 K": -134, "600 K": -138, "900 K": -139}, "gap_of_these_bands_eV": 1.42}, "ground_state": {"method": "r²SCAN+rVV10", "program": "dft", "energy_above_hull_meV_per_atom": 67, "magnetic_order": "none"}, "notes_on_the_results": {"notes": ["The bands are r²SCAN's, corrected by a fit to HSE06's own levels at 36 k-points. Near the edges the fit misses a point that is left out of it by about 2 meV, on average.", "The bands have a gap of 1.42 eV, against a gap of 0.97 eV in r²SCAN with spin–orbit coupling.", "Within 0.3 eV of their bottom, the conduction bands have minima at the zone-boundary point k = (0, 1, 0) (one valley). Here k is in the reciprocal axes of the conventional cell. Valleys with a barrier of under 15 meV between them count as one. Where two bands cross, the interpolation can make the crossing look like a valley.", "The sums count the calculated bands' states within 1.2 eV of the band edges, with BoltzTraP2's limit on the Fermi function's argument (fd._FD_XMAX) set to 60. For the second set, our script finds the mean squared velocity at each energy in bins of 0.005 meV, on up to eight randomly shifted k-meshes.", "BoltzTraP2 interpolated the bands from 317 k-points that symmetry leaves distinct, and misses further points near the edges by about 1 meV. The crystal's lattice planes lie up to 10.9 Å apart, so each k-point near a band edge was put on a line of 12 across the zone, at right angles to those planes. As a check, the sums were repeated with lines of half as many, and with a Fourier series that is smoother from one line to the next, each time with other random shifts. That changes the given tables of Seebeck coefficients and conductivities by 4% or less, with a coefficient's size taken as at least 86 μV/K and at most 500.", "The undoped values hang on the gap, and the coefficient above all on the assumption that electrons and holes have the same relaxation time. At 900 K the two sets disagree even in its sign, so the bands alone don't settle it. At 900 K they hold only for a perfect crystal, since a real one's defects can outnumber so few carriers. At 300 and 600 K so few carriers cross the gap that they aren't given."]}, "run_times": {"this_property": ["r²SCAN single point, 2 runs (12 atoms): 19 s (48 k-points) and 20 s (144 k-points) on 4 vCPUs (AMD EPYC).", "r²SCAN single point with band energies, 2 runs (12 atoms, 48 k-points): 12 s (bands at 8 k-points) and 22 s (bands at 52 k-points) on 4 vCPUs (AMD EPYC).", "r²SCAN+SOC single point with band energies, 6 runs (12 atoms, 48 k-points): from 8 s (bands at 6 k-points) to 56 s (bands at 68 k-points) on 16 vCPUs, summing to 2.6 min.", "Gaussian-process model of a hybrid's correction to the bands, 3 runs: 1 to 2 s each on 4 vCPUs (AMD EPYC), summing to 4 s.", "HSE06+SOC single point with band energies, 2 runs (12 atoms, 12 k-points, light settings): 71 s (bands at 18 k-points) and 3.0 min (bands at 12 k-points) on 16 vCPUs.", "r²SCAN+SOC single point with band energies, 2 runs (12 atoms, 48 k-points, bands at 66 k-points): 67 to 69 s each on 16 vCPUs (Intel Xeon).", "BoltzTraP2, band interpolation and Boltzmann transport, 3 runs (12 atoms, 6 bands): from 10 s (248 irreducible k-points) to 11 s (317 irreducible k-points) on 4 vCPUs (AMD EPYC), summing to 31 s.", "BoltzTraP2, band interpolation and search for valleys (12 atoms, 6 bands, 191 irreducible k-points): 4 s on 4 vCPUs (AMD EPYC).", "Together these used 2.5 vCPU-hours."]}}